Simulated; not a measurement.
{"material": "amorphous As₃₇Ga₂₃S₄₀", "nominal_atomic_percent": {"As": 37.0, "Ga": 23.0, "S": 40.0}, "how_its_cells_were_made": "A learned potential (a NEP) cooled 6 melts of about 100 atoms (starting temperature 1200 K) at 0.7 K/ps, under 0.3 GPa, and another, PET-MAD, annealed them. VASP, in r²SCAN+rVV10 without spin, then relaxed each glass's atoms and volume at 0 K. The melts were cooled under a load, which was chosen to bring six trial glasses near their measured densities. So fast a quench leaves more disorder than a real glass has, and the composition may really crystallise or unmix.", "cell": "Number 1 of 6. One cell's values scatter about the glass's.", "atoms_in_the_cell": {"As": 37, "Ga": 23, "S": 40}, "structure": {"method": "A learned potential's quench, last relaxed in r²SCAN+rVV10 by our DFT code.", "cubic_cell_side_angstrom": 13.405, "positions_angstrom": {"As": [[3.83, 1.03, 3.3], [3.26, 2.73, 10.67], [5.49, 11.1, 5.92], [6.55, 8.03, 4.25], [5.76, 5.88, 6.68], [9.76, 4.67, 10.3], [8.12, 6.39, 11.01], [7.57, 1.74, 3.17], [5.49, 2.31, 0.3], [3.39, 12.34, 6.29], [8.52, 3.29, 4.92], [7.42, 5.87, 13.28], [5.27, 1.29, 10.21], [2.92, 3.02, 8.27], [10.67, 3.05, 3.79], [5.32, 2.38, 7.96], [3.79, 6.2, 3.14], [3.49, 3.8, 0.12], [9.32, 6.04, 1.5], [4.87, 13.35, 1.32], [5.95, 5.65, 4.09], [6.3, 3.3, 11.4], [9.81, 3.45, 1.5], [6.39, 8.17, 0.42], [2.79, 12.31, 3.89], [4.36, 9.03, 4.68], [3.62, 6.9, 7.06], [5.84, 0.74, 4.64], [6.53, 11.89, 3.89], [8.72, 4.65, 8.09], [9.62, 2.54, 7.26], [8.13, 1.3, 8.98], [4.53, 10.84, 2.88], [8.62, 2.6, 11.03], [6.34, 4.51, 8.77], [12.54, 6.25, 4.41], [7.3, 7.9, 6.61]], "Ga": [[1.36, 9.04, 0.01], [0.29, 11.22, 6.37], [3.78, 8.27, 10.67], [6.68, 9.65, 11.78], [13.27, 3.31, 10.52], [8.82, 11.28, 7.19], [1.96, 1.83, 0.08], [9.96, 7.78, 11.78], [9.6, 0.45, 11.97], [2.38, 5.82, 5.25], [12.79, 9.74, 2.83], [12.26, 0.04, 8.45], [9.14, 10.54, 0.47], [0.43, 7.14, 10.75], [10.54, 8.86, 5.65], [11.93, 2.87, 0.44], [10.91, 12.29, 4.88], [1.08, 10.8, 10.52], [2.89, 5.39, 8.92], [10.77, 13.09, 1.34], [1.0, 3.89, 3.02], [11.35, 9.78, 9.01], [3.9, 11.52, 11.84]], "S": [[11.71, 0.67, 12.91], [11.23, 10.88, 1.41], [0.27, 10.77, 12.58], [5.72, 9.03, 9.83], [11.65, 7.84, 10.19], [0.43, 0.0, 6.92], [10.86, 7.15, 0.35], [12.95, 11.59, 4.21], [3.27, 4.06, 2.43], [6.68, 11.9, 7.62], [12.33, 11.65, 9.88], [12.36, 9.42, 6.99], [9.19, 9.59, 8.55], [0.35, 2.02, 1.75], [2.93, 13.05, 0.24], [9.27, 10.63, 4.94], [1.7, 8.71, 9.6], [3.57, 9.39, 12.72], [9.13, 12.91, 9.97], [1.43, 9.22, 2.27], [9.09, 9.96, 11.71], [11.73, 2.04, 9.38], [2.85, 12.06, 9.97], [10.59, 0.63, 3.4], [0.54, 5.26, 9.33], [7.83, 9.3, 1.76], [6.07, 11.84, 12.2], [8.64, 12.89, 0.47], [0.9, 6.93, 12.88], [1.31, 3.81, 5.23], [6.32, 3.35, 2.1], [1.33, 1.58, 11.24], [2.35, 10.38, 6.65], [0.81, 7.45, 5.24], [3.9, 6.02, 10.83], [10.4, 12.97, 6.97], [11.35, 8.11, 3.6], [13.21, 5.65, 2.34], [12.42, 4.34, 12.29], [9.28, 7.02, 5.99]]}}, "density": {"method": "The volume that VASP's r²SCAN+rVV10 gave after the learned potential's quench.", "known_error": "It was about 4% under the measured density in 32 chalcogenide glasses and films.", "g_per_cm3": 3.9}, "thermal_conductivity": {"method": "Calculated by the harmonic theory of Allen and Feldman, in r²SCAN+rVV10 without spin, by our plane-wave PAW DFT code. That relaxed the cell's atoms again at its volume, to 0.003 eV/Å, and found its force constants by perturbation theory, at 420 eV and Γ. They were interpolated to 4×4×4 wavevectors, with the long-ranged forces of the Born charges. A mode's diffusivity sums its couplings to the others by the heat flux, and we gave that sum's delta function a Gaussian's standard deviation of 0.57 meV, which is four spacings of the lower half of the modes. The modes have Bose–Einstein statistics, and the structure is frozen at every temperature. Anharmonicity, the long free paths of sound waves, any electrons' heat and a film's interfaces are left out.", "known_error": "It usually reads low, and it failed its check on changes. For about 35 chalcogenide glasses and films at room temperature, it gave a median of about 0.75 of the measured value, and 0.6 to 1.15 for eight in ten. Most bulk selenides read about 0.7, as did Ge₂Sb₂Te₅, the best-measured film, while one laboratory's films and two Te-rich glasses mostly read high. It followed the changes among bulk Ge–Ga–Se glasses, but among like tellurides it did worse than assuming none. Other temperatures are unchecked, and many such glasses soften or crystallise below 600 K.", "at_300_k_w_per_m_k": 0.237, "along_x_y_and_z_at_300_k_w_per_m_k": [0.238, 0.222, 0.25], "by_temperature_w_per_m_k": {"100 K": 0.193, "150 K": 0.216, "200 K": 0.227, "250 K": 0.233, "300 K": 0.237, "400 K": 0.24, "500 K": 0.242, "600 K": 0.243}}, "dielectric_response": {"method": "Perturbation theory in r²SCAN+rVV10 by our DFT code, on one shifted k-point, with the ions' part from the harmonic modes at Γ. One soft mode can dominate that part in a cell.", "known_error": "These weren't checked against measurements, and defect levels in a quenched cell's gap can inflate them. In 99 chalcogenide cells the electronic constant was a median 6% above that of a method in VASP, and the static one 9%. In this cell, the program warned that the k-points may be too few for this response.", "electronic_dielectric_constant": 8.96, "static_dielectric_constant": 14.8, "mean_born_charges_e": {"As": 0.41, "Ga": 2.7, "S": -1.93}}, "run_times": ["r²SCAN+rVV10 relaxation, perturbation theory with a field and Allen–Feldman sums in our DFT code (100 atoms): 847 s on 16 vCPUs (AMD EPYC)."]}